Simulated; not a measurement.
{"formula": "Bi3InSn2Se8", "space_group": "C2/m", "property": "point defect", "of": {"defect": "In on Bi's site", "site": ["Bi", "2a", 0, 0, 0]}, "method": {"name": "HSE06 supercell at one k-point, with the atoms held where r²SCAN+rVV10 left them after a search in PBEsol, and corrected for its size", "program": "VASP 6.6.1, with our DFT code for the band gap and the permittivities, and pydefect 0.10.1 for the correction", "known_error": "This sort of defect wasn't checked systematically, but donors' levels deeper than 0.1 eV were 0.3 eV from measured ones on average, and anion vacancies' 0.5 eV."}, "notes": ["Only the nearest neighbours are listed, so longer bonds may be left out.", "The remaining notes are on the crystal's structure and ground state.", "Without spin–orbit coupling, the gap in r²SCAN+rVV10 of a compound of Pb, Bi or Po can be far wider than the real one, as it is in PbTe and Bi₂Te₃.", "With spin–orbit coupling a gap in r²SCAN+rVV10 is usually too narrow, so it needn't be nearer the real one than the gap without."], "caution": "Some of these results are doubtful; see the notes after them.", "values": {"host_band_gap_eV": 0.65, "stable_charges": [0], "further_charges_may_be_stable": true, "transition_levels": []}, "structure": {"cell": {"a": 13.636, "b": 4.123, "c": 15.429, "beta": 114.09}, "sites": [["Bi", "2a", 0, 0, 0], ["Bi", "4i", 0.3495, 0, 0.1396], ["In", "2d", 0, 0.5, 0.5], ["Sn", "4i", 0.2819, 0, 0.6428], ["Se", "4i", 0.0028, 0, 0.1918], ["Se", "4i", 0.1184, 0, 0.4648], ["Se", "4i", 0.3354, 0, 0.9365], ["Se", "4i", 0.3397, 0, 0.3209]], "relaxed_in": "r²SCAN+rVV10", "starting_structure": "a calculated one from the Open Quantum Materials Database"}, "ground_state": {"method": "r²SCAN+rVV10", "program": "our DFT code", "energy_above_hull_meV_per_atom": 8, "magnetic_order": "none"}, "notes_on_the_results": {"notes": ["Charges from 0 to −2 were calculated, in a supercell of 70 atoms whose images lie 12.4 Å apart. There, at one mean-value k-point, away from Γ, VASP relaxed ten defect structures with PBEsol, and then, with r²SCAN+rVV10, the best at each charge that the defect held. A relaxation stops, often at its first step in the second functional, once it is predicted to gain under 4 meV more in the first or 8 meV in the second, and that gain is counted. One that runs out of steps may have up to 50 meV left. The size correction (after Kumagai and Oba) uses a static permittivity of 26 to 69 by axis. Of two sites it is on the one that is lowest at a charge of −2, by 0.03 eV in PBEsol. Its other charges were started only there, and on another site its levels may differ.", "VASP then ran HSE06 on two of the defect's structures and on the perfect cell, with the atoms held. Those are the states that were stable in r²SCAN or might become so, and the hybrid hasn't tested any other charge. The valence-band top is the perfect cell's highest level, moved by r²SCAN's step from its k-point to the true top, and the gap of 0.7 eV is HSE06's by our DFT code. Spin–orbit coupling is left out, and may narrow that gap by up to about 1 eV.", "The defect is neutral at every Fermi level, with no level found in the gap. No positive state was found to be stable in the gap. No negative state was found to be stable in the gap (though the crossing (0/−1) lies only 0.44 eV inside the conduction band).", "Counting from the valence-band top, the study from r²SCAN+rVV10's energies, in the same gap, has no level in the gap.", "At a charge of 0, it has 6 Se at 2.71 to 2.84 Å, where Bi had 6 Se at 2.91 to 2.94 Å.", "No run was made at a positive charge, since the search stops where PBEsol shows no level of the defect's own for more holes, so such a state isn't ruled out.", "The remaining notes are on the crystal's structure and ground state.", "Spin–orbit coupling takes the ground state's density of states at the Fermi level from 0.00 to 0.03 per eV per atom."]}, "run_times": {"this_property": ["Our DFT code, r²SCAN single point (14 atoms, 36 k-points): 12 s on 4 vCPUs (AMD EPYC).", "Our DFT code, r²SCAN single point (14 atoms, 135 k-points): 10 s on 16 vCPUs (Intel Xeon).", "Our DFT code, r²SCAN single point with band energies, 3 runs (14 atoms, 80 k-points): from 26 s (bands at 10 k-points) to 75 s (bands at 98 k-points) on 4 vCPUs (Intel Xeon), summing to 2.2 min.", "Our DFT code, r²SCAN single point with band energies, 3 runs (14 atoms): from 7 s (64 k-points, bands at 4 k-points) to 15 s (80 k-points, bands at 10 k-points) on 16 vCPUs, summing to 32 s.", "Our DFT code, HSE06 single point with band energies (14 atoms, 40 k-points, bands at 4 k-points): 3.2 min on 32 vCPUs (AMD EPYC).", "Our DFT code, r²SCAN DFPT Γ-point phonons, permittivity and Born charges with their ground state (14 atoms, 135 k-points, 270-point k-mesh for the density and further k-points of its own for the field's response): 5.9 min on 16 vCPUs (AMD EPYC).", "pydefect, finite-size charge corrections, 10 runs: 2 to 3 s each on 4 vCPUs, summing to 22 s.", "Its runs, timed or not, include those on the perfect crystal, and the semilocal search for the defect's structures."]}}